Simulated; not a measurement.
{"fragment": "HCOOH", "formula": "CH2O2", "covered_by": "F*, 12 in the cell, or 11.6 a nm²", "face": "Ir(111)", "about": "Part of a network of reactions for the thermal atomic layer deposition of Ir on itself. The slab was cut from the crystal at rev-vdW-DF2's lattice (a = 3.859 Å), and is 11.1 Å thick, with its lowest 67% of atoms held. In rev-vdW-DF2's tests of this slab with Cl, CO and an adatom, a finer k-mesh than the energies' moved an energy of adsorption by up to 0.02 eV (1.0%), a wider cell (where the site was the same) by 0.05 eV (2.3%), and more held layers by 0.06 eV (2.9%), where the percentages are of those energies' mean size.", "method": "Plane-wave PAW DFT in our DFT code. rev-vdW-DF2 made the structures and vibrations, from starts that learned potentials proposed, and r²SCAN+rVV10, optB88-vdW and RPBE are single points on those structures. optB88-vdW is close kin to rev-vdW-DF2, so their agreement shows little. RPBE has no dispersion, so it binds large fragments too weakly, to the slab and to each other. A star marks what is adsorbed. Energies are electronic, with no zero-point energy unless they say so. PET-MAD ran with D3 dispersion. The slab is Ir96, with its lowest 64 atoms held, in a cell of 1.03 nm² by 27.5 Å, with a dipole correction. Its k-mesh is 2×2 shifted for structures and 3×3 shifted for energies, which are extrapolated from a Gaussian smearing of 0.2 eV. Each energy had a search for lower electronic states. rev-vdW-DF2's also tested for a magnet, and the other methods have spin only where it found one. In a bond or a structure the slab's atoms are marked (s) and the layer's (l), and z is from the slab's highest atom under the layer alone. Atoms count as bonded within 1.22 times the sum of their covalent radii plus 0.1 Å, and hollows of different stacking aren't told apart. Wavenumbers are with the slab held still, so by the reduced mass the stretch of a bond to one of its atoms is too low, by up to about half where that atom is much the lighter. The layer is held still too, so the stretch of a heavy atom's bond to one of its light atoms can be several times too low. The layer's copies are spectators, and whatever the equation names is added to them. Every structure has that same count, which stay whole on the slab but are arranged anew, and its energy is taken against the layer alone, as its own search arranged it, which needn't be the lowest way. What is added can squeeze the spectators into the rest of a small cell, which can cost more than on a wide face at this coverage. Only a metal atom that is added, bare or in a complex, may bond to spectators, and not if one of its ligands is their like. Any other bond to one counts as another species, and so as another step. Whether such a layer would form, or last at a process's temperature, isn't tested here.", "the_layer_alone_in_rev-vdW-DF2": {"copies_by_their_bonds": {"F to 1 Ir": 12}}, "known_errors": ["Against 9 binding energies of H, O and small molecules on Ru, Rh and Ir, derived from measurements, the mean absolute error was 0.33 eV (29% of the mean size) in rev-vdW-DF2, 0.49 (43%) in r²SCAN+rVV10, 0.33 (29%) in optB88-vdW and 0.29 (25%) in RPBE. In rev-vdW-DF2, all of them were too strong. RPBE's error is mostly that of NH₃ and two alkanes, which it binds too weakly or not at all. In rev-vdW-DF2, 7 differences between them of over 0.2 eV (0.61 on average) were 25% off, and 100% had the right sign. So rev-vdW-DF2 missed our pass mark (0.2 eV and 25%, with differences under 50% off and 85% right in sign). Trends between faces are barely tested. No measured case had a halogen, a precursor or a large ligand, or was on Mo or a compound.", "That check is of clean faces. Among spectators only two values were checked, water's binding among O on Ru and CO's barrier to burning among O on Rh (with 0.44 of a layer, against the measured 0.5), and the mean absolute error was 0.18 eV (20% of the mean size) in rev-vdW-DF2, 0.33 (37%) in r²SCAN+rVV10, 0.18 (21%) in optB88-vdW and 0.27 (30%) in RPBE. These are too few for a pass.", "A lower arrangement may exist. A fragment that is no step's reactant has seldom had such a start.", "Of 161 random states and tops on covered faces, a search twice as long from another seed found one lower by over 0.1 eV for 29 (18%), by 1.12 eV at most, and only a higher one for 25. It found one for 1 of the 2 that had none.", "In 14 random cases with no spin in the narrower cells, VASP's r²SCAN+rVV10 gave the saddles' heights over their two ends within 0.008 eV of this program's on average (1.0% of their mean size), and 0.04 eV at worst."], "search": "The learned potential PET-MAD relaxed 72 starts, and then 32 changes to the lowest. Some were set aside, as it bonded to a spectator (5 starts); a spectator rose out of contact with the slab (1 start). Another learned potential relaxed the lowest again. DFT relaxed 3 of the proposed structures.", "reaction": "HCOOH(g) → HCOOH*", "its_energy_eV": {"covered": {"rev-vdW-DF2": -1.71, "r²SCAN+rVV10": -2.06, "optB88-vdW": -1.8, "RPBE": -0.8, "range": "1.26 eV, 79% of their mean size (0.35 eV without RPBE)", "signs": "agree"}, "clean": {"rev-vdW-DF2": -0.74, "r²SCAN+rVV10": -0.96, "optB88-vdW": -0.75, "RPBE": -0.06}}, "rise_from_the_clean_face_eV": {"rev-vdW-DF2": -0.96, "r²SCAN+rVV10": -1.09, "optB88-vdW": -1.04, "RPBE": -0.75, "range": "0.34 eV, 35% of their mean size (0.13 eV without RPBE)", "signs": "agree"}, "in_rev-vdW-DF2": {"bonded": "O to 1 Ir", "bonded_on_the_clean_face": "O to 1 Ir", "bonds_to_the_slab_Å": {"O1–Ir(s)": [2.11]}, "own_bonds_Å": {"O1–C2": 1.26, "C2–H3": 1.1, "C2–O4": 1.27, "O4–H5": 1.02}, "bader_charge_e": 0.22, "bader_charges_e": {"O1": -1.09, "C2": 1.61, "H3": 0.14, "O4": -1.11, "H5": 0.66}, "work_function_eV": {"the_layer_alone": 8.29, "with_it": 7.35}, "wavenumbers_cm-1": "73 111 140 219 272 298 666 858 1008 1248 1359 1409 1565 2792 3031", "to_the_nearest_spectators_Å": ["H5–F(l) 1.48", "O1–F(l) 2.67", "O4–F(l) 2.82"], "structure_Å": "O1 0.00 0.00 2.04; C2 -0.34 0.26 3.22; H3 0.07 -0.40 4.00; O4 -1.09 1.20 3.65; H5 -1.44 1.82 2.92; Ir(s) -0.42 0.39 0.01; F(l) -1.86 2.85 1.94; F(l) -1.81 -1.97 1.90; F(l) -3.16 0.41 1.91"}, "run_times": ["a search for a fragment's layers with the learned potential PET-MAD (118 atoms): 2,085 s on 16 vCPUs (AMD EPYC).", "anneals by molecular dynamics, and relaxations with a learned potential, and not DFT (108 atoms): 127 s on one shared H100.", "relaxations with a learned potential, and not DFT, 2 runs (108 to 113 atoms): 1 s each on one shared H100.", "rev-vdW-DF2 relaxation of a slab in our DFT code, 7 runs (108 to 113 atoms): 71 to 484 s each on 16 vCPUs (AMD EPYC, Intel Xeon).", "rev-vdW-DF2 single point on a slab in our DFT code, with a search for lower electronic states, 3 runs (108 to 113 atoms): 63 to 557 s each on 16 vCPUs (AMD EPYC).", "a search for a fragment's poses with the learned potential PET-MAD (101 atoms): 772 s on 16 vCPUs (AMD EPYC).", "a search for a fragment's poses among spectators with the learned potential PET-MAD (113 atoms): 661 s on 16 vCPUs (Intel Xeon).", "r²SCAN+rVV10 single point on a slab in our DFT code, with a search for lower electronic states, 2 runs (108 to 113 atoms): 305 to 380 s each on 16 vCPUs (AMD EPYC).", "optB88-vdW single point on a slab in our DFT code, with a search for lower electronic states, 2 runs (108 to 113 atoms): 67 to 353 s each on 16 vCPUs (AMD EPYC, Intel Xeon).", "RPBE single point on a slab in our DFT code, with a search for lower electronic states, 2 runs (108 to 113 atoms): 52 to 259 s each on 16 vCPUs (AMD EPYC, Intel Xeon).", "rev-vdW-DF2 force constants of an adsorbate by finite differences in our DFT code (113 atoms): 793 s on 16 vCPUs (AMD EPYC)."]}